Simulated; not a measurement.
{"formula": "Y8Bi3Sb3", "space_group": "C2", "property": "electric field gradients and quadrupole couplings", "method": {"name": "r²SCAN+rVV10", "program": "dft", "known_error": "In our tests on 74 crystals, none a known magnet or with a U, 83 quadrupole couplings lay typically 10% from the measured ones, but small ones can be far off, and in four salts with nearly degenerate d orbitals Fe's Mössbauer splittings were mostly 1.6 to 3 times too large."}, "notes": ["The gradients are for atoms at rest. Vzz is the tensor's principal value of largest size. A coupling is the size of eQVzz/h, for the isotope's tabulated quadrupole moment Q (Stone, IAEA, INDC(NDS)-0833, 2021, and for Bi arXiv:2503.19488). A site's number counts its element's sites in the structure's order. The gradients are calculated with harder PAW data than usual, which can change the gradients at elements other than Bi by about a tenth.", "Spin–orbit coupling is left out, which can move the gradients at and beside Bi and Sb. In our tests it moved some heavy elements' by next to nothing, and Bi's in Bi₂Se₃ by over half.", "The gradients are those of the magnetic state, whose order, uneven filling of the orbitals or slight distortion can give a site a gradient or an asymmetry that the structure's symmetry forbids. Where it makes a site's atoms differ, the largest is given. An NQR line leaves out the hyperfine field of that order, which would split it.", "The remaining notes are on the crystal's structure and ground state.", "r²SCAN+rVV10 can give a metal moments that are too large, or that the real one lacks, and can choose the wrong order."], "caution": "Some of these results are doubtful; see the notes after them.", "structure": {"cell": {"a": 13.116, "b": 9.271, "c": 9.261, "beta": 134.89}, "sites": [["Y", "4c", 0.0754, 0, 0.3988], ["Y", "4c", 0.0762, 0.3556, 0.2574], ["Y", "4c", 0.1727, 0.6014, 0.7425], ["Y", "4c", 0.1774, 0.7493, 0.1068], ["Bi", "2a", 0, 0.0539, 0], ["Bi", "4c", 0.2493, 0.4252, 0.1231], ["Sb", "2b", 0, 0.2996, 0.5], ["Sb", "4c", 0.124, 0.6779, 0.3734]], "relaxed_in": "r²SCAN+rVV10", "starting_structure": "a guess, made by putting other elements into another crystal's structure, and relaxing or resizing it with learned potentials"}, "values": {"sites": {"Y1": {"Vzz_1e21_V_per_m2": -0.56, "asymmetry": 0.91}, "Y2": {"Vzz_1e21_V_per_m2": 0.49, "asymmetry": 0.54}, "Y3": {"Vzz_1e21_V_per_m2": 0.4, "asymmetry": 0.96}, "Y4": {"Vzz_1e21_V_per_m2": 0.6, "asymmetry": 0.4}, "Bi1": {"Vzz_1e21_V_per_m2": 16.9, "asymmetry": 0.22, "Vzz_axis": "along b", "isotope": "209Bi", "quadrupole_coupling_size_MHz": 173, "highest_NQR_line_MHz": 28.7}, "Bi2": {"Vzz_1e21_V_per_m2": 16.6, "asymmetry": 0.12, "Vzz_axis": "along c", "isotope": "209Bi", "quadrupole_coupling_size_MHz": 169, "highest_NQR_line_MHz": 28.2}, "Sb1": {"Vzz_1e21_V_per_m2": 7.76, "asymmetry": 0.2, "isotope": "121Sb", "quadrupole_coupling_size_MHz": 102, "highest_NQR_line_MHz": 30.3}, "Sb2": {"Vzz_1e21_V_per_m2": 8.05, "asymmetry": 0.09, "isotope": "121Sb", "quadrupole_coupling_size_MHz": 106, "highest_NQR_line_MHz": 31.7}}}, "ground_state": {"method": "r²SCAN+rVV10", "program": "dft", "energy_above_hull_meV_per_atom": 46, "magnetic_order": "ferromagnetic"}, "notes_on_the_results": {"notes": ["By Löwdin's projections, Bi1's p orbital along the axis of Vzz holds 1.27 electrons, and the two across it 1.31 each on average; Bi2's p orbital along the axis of Vzz holds 1.27 electrons, and the two across it 1.31 each on average. These counts move charge from anions to cations, so they compare only between sites with like neighbours, and to about 0.03 electron. In our tests an imbalance of under 0.2 electron followed the gradient poorly.", "At Y1, Y2, Y3, Y4, Sb1 and Sb2, a coarser mesh of k-points may change the gradient by up to a quarter, or by 0.04 × 10²¹ V/m² where it is small.", "Where the asymmetry is near 1, Vzz's sign and axis say little."]}, "run_times": {"this_property": ["r²SCAN+rVV10 single point with electric field gradients, 2 runs (14 atoms, spin-polarised, 800 eV cutoff): 11 min (6×6×6 k-mesh) and 30 min (500 k-points) on 16 vCPUs (Intel Xeon).", "r²SCAN+rVV10 single point (14 atoms, 6×6×6 k-mesh, spin-polarised): 2.1 min on 16 vCPUs (AMD EPYC).", "Together these used 11 vCPU-hours."]}}